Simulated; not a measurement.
{"formula": "NaCuPd2F8", "space_group": "P-1", "property": "band gap", "method": {"name": "HSE06, without phonons or spin–orbit coupling", "program": "dft", "known_error": "In our tests on 44 magnetic insulators of 3d metals, HSE06 missed the measured gap, mostly an edge of absorption, by 0.7 eV on average, and was usually too wide."}, "notes": ["Whether the gap is direct is judged in the zone of the magnetic cell, which is twice as large as the crystal's primitive cell and folds its bands.", "The remaining notes are on the crystal's structure and ground state.", "r²SCAN can choose the wrong magnetic order, or give one to a crystal that really has none."], "values": {"band_gap_eV": 1.0, "gap_type": "indirect, but nearly direct", "least_direct_gap_eV": 1.02, "sizes_of_the_largest_moments_within_atomic_spheres_μB": {"Cu": 0.83, "Pd": 0.3}}, "structure": {"cell": {"a": 4.673, "b": 4.806, "c": 6.971, "alpha": 84.02, "beta": 88.62, "gamma": 87.86}, "sites": [["Na", "1a", 0, 0, 0], ["Cu", "1b", 0, 0, 0.5], ["Pd", "2i", 0.4954, 0.4792, 0.2588], ["F", "2i", 0.1805, 0.8051, 0.7276], ["F", "2i", 0.1946, 0.7694, 0.2663], ["F", "2i", 0.3007, 0.265, 0.4848], ["F", "2i", 0.3305, 0.3166, 0.9682]], "relaxed_in": "r²SCAN", "starting_structure": "a calculated one from the Alexandria database"}, "ground_state": {"method": "r²SCAN", "program": "dft", "energy_above_hull_meV_per_atom": 54, "band_gap_eV": 0.4, "magnetic_order": "antiferromagnetic"}, "notes_on_the_results": {"notes": ["The remaining notes are on the crystal's structure and ground state.", "The crystal's relaxation began in space group C2/m with 12 atoms in the primitive cell, and didn't keep that symmetry."]}, "run_times": {"this_property": ["HSE06 single point with band energies, 2 runs (24 atoms, 30 k-points, bands at 8 k-points, spin-polarised): 47 s to 3.4 min each on 16 vCPUs.", "PBEsol+U single point, 2 runs (24 atoms, 12 k-points, spin-polarised): 15 to 21 s each on 4 vCPUs (Intel Xeon).", "PBEsol+U search for the lowest filling of the orbitals (24 atoms, 12 k-points, spin-polarised, light settings): 2.1 min on 4 vCPUs (Intel Xeon).", "Together these used 78 vCPU-minutes."]}}